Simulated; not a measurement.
{"formula": "Ca2Ni4ZnGe3", "space_group": "P-4m2", "property": "relaxed structure and formation energy", "method": {"name": "r²SCAN", "program": "dft", "known_error": "On alloys and other crystals with few anions or none in our tests, it missed measured formation enthalpies by 0.05 eV per atom and volumes by 1.5% on average. Its competing phases and elements may have used any of our builds. Put on one zero, their energies agreed within 0.13 meV per atom in nine of ten, but about one magnetic run in fifty ended in another state."}, "notes": ["A learned potential took the relaxation's first steps, and DFT finished it. No distortion of lower symmetry was looked for, except any that an order of spins or orbitals brings, so the crystal may be unstable against one.", "The hull is built from a list of measured and predicted phases of these elements, in the same method. Most of those were relaxed by a learned potential and then loosely by DFT, which in a few left the potential's cell as it was.", "In our tests the cohesive energies of 22 transition metals missed by 0.4 eV per atom on average, and a compound carries its elements' errors in proportion.", "The states at the Fermi level are averaged over about 0.1 eV.", "A label such as Ni1 counts that element's sites, in the structure's order.", "The formation energy is relative to fcc Ca, ferromagnetic fcc Ni, hcp Zn and diamond Ge.", "Our list of phases has no other structure of this formula, so none was compared."], "values": {"formation_energy_eV_per_atom": -0.487, "energy_above_hull_meV_per_atom": 19, "cohesive_energy_eV_per_atom": 4.08, "band_gap_eV": 0.0, "states_at_fermi_level_per_eV_per_atom": 0.58, "unenhanced_sommerfeld_coefficient_mJ_per_K2_per_mol_of_atoms": 1.36, "density_g_per_cm3": 6.17, "volume_Å3_per_atom": 16.09, "magnetic_order": "none", "dimensions_of_bonding": 3, "is_polar": false, "nearest_neighbours_Å": {"Ni–Ge": 2.35, "Ni–Zn": 2.4, "Ca–Ni": 3.13}, "neighbours": {"Ca": "8 Ni (4 at 3.13 and 4 at 3.14 Å), 6 Ge (4 at 3.13 and 2 at 3.17 Å) and 2 Zn at 3.17 Å [1 more Ge at 3.58 Å]", "Ni1 and Ni2": "4 Ge at 2.37 Å, 4 Ni at 2.90 Å and 4 Ca at 3.14 Å", "Ni3": "3 Ge (1 at 2.35 and 2 at 2.40 Å), 2 Zn at 2.40 Å and 4 Ca at 3.13 Å", "Zn": "4 Ni at 2.40 Å, 4 Ge at 2.90 Å and 4 Ca at 3.17 Å [distorted cuboctahedron]", "Ge1": "4 Ni at 2.40 Å, 4 Zn at 2.90 Å and 4 Ca at 3.17 Å [distorted cuboctahedron]", "Ge2": "5 Ni (1 at 2.35 and 4 at 2.37 Å) and 4 Ca at 3.13 Å [1 more Ca at 3.58 Å]"}, "shortest_distances_of_other_pairs_Å": {"Ge–Ge": 3.76}, "lowest_mixture_of_other_formulas": [{"formula": "Ca3Ni4Ge4", "space_group": "I-43m", "share_of_atoms": 0.55, "formation_energy_eV_per_atom": -0.574, "structure_is_from": "Alexandria"}, {"formula": "CaNi2Ge2", "space_group": "I4/mmm", "share_of_atoms": 0.25, "formation_energy_eV_per_atom": -0.557, "structure_is_from": "the Materials Project"}, {"formula": "NiZn", "space_group": "P4/mmm", "share_of_atoms": 0.2, "formation_energy_eV_per_atom": -0.254, "structure_is_from": "the Materials Project"}], "energy_above_that_mixture_meV_per_atom": 19}, "structure": {"cell": {"a": 4.098, "c": 9.582}, "sites": [["Ca", "2g", 0, 0.5, 0.248], ["Ni", "1a", 0, 0, 0], ["Ni", "1b", 0.5, 0.5, 0], ["Ni", "2g", 0, 0.5, 0.6296], ["Zn", "1c", 0.5, 0.5, 0.5], ["Ge", "1d", 0, 0, 0.5], ["Ge", "2g", 0, 0.5, 0.8748]], "relaxed_in": "r²SCAN", "before_relaxation": {"source": "a calculated one from the Alexandria database", "space_group": "P-4m2", "cell": {"a": 4.169, "c": 9.556}, "sites": [["Ca", "2g", 0, 0.5, 0.2468], ["Ni", "1a", 0, 0, 0], ["Ni", "1b", 0.5, 0.5, 0], ["Ni", "2g", 0, 0.5, 0.6295], ["Zn", "1c", 0.5, 0.5, 0.5], ["Ge", "1d", 0, 0, 0.5], ["Ge", "2g", 0, 0.5, 0.8767]]}}, "notes_on_the_results": {"notes": ["No lower state came from starting with parallel or opposed spins."]}, "run_times": {"relaxation_and_ground_state": ["The learned potential PET-OMat, first guess at the structure, which DFT may not use (10 atoms): 8 s on 4 vCPUs (AMD EPYC).", "r²SCAN single point, 10 runs: from 12 s (10 atoms, 196 k-points, light settings) to 56 s (20 atoms, 98 k-points, spin-polarised, light settings) on 4 vCPUs (AMD EPYC), summing to 3.9 min.", "r²SCAN single point, 2 runs (20 atoms, spin-polarised, light settings): 26 s (108 k-points) and 39 s (128 k-points) on 16 vCPUs (AMD EPYC).", "r²SCAN relaxation, 2 runs (10 atoms): 13 s (256 k-points, 6 steps) and 16 s (576 k-points, 5 steps) on 16 vCPUs (AMD EPYC).", "r²SCAN single point with band energies (10 atoms, 294 k-points, bands at 148 k-points): 16 s on 16 vCPUs (AMD EPYC).", "Together these used 46 vCPU-minutes."]}}